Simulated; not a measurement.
{"formula": "La2Pd3Ga5", "space_group": "Ibam", "property": "optical response and colour of a metal", "method": {"name": "r²SCAN", "program": "dft", "known_error": "In our tests on 21 metals, its reflectance near 633 nm missed the measured one by 4 percentage points in the median, but by 19 to 28 in copper, TiN and AuAl₂, and in an earlier test by 38 in VN."}, "notes": ["The spectrum is that of independent particles, without local fields or spin–orbit coupling. The free electrons' damping isn't calculated, but taken as 0.1 eV. The transitions between bands are smeared by 0.1 eV, and their lifetimes, which would smooth peaks and dips, are left out.", "A reflectance is a flat surface's at normal incidence, and the colour is that of its mirror reflection in daylight. They and ε are means over polarisations. The film is free-standing and has that mean ε, and the sunlight is AM1.5G. The sphere is far smaller than the wavelength, and a value for a range is a mean over photon energy.", "r²SCAN misplaces the f levels of La, so the transitions from or to them are unreliable.", "The lowest plasmon is taken as the first energy at which ε₁ rises through zero with an ε₂ under 2, or under 5 if that zero is sharp. The strongest peak of energy loss can lie far higher. Over 8 eV ε₁ often grazes zero, so the plasmon can be many eV wide, and another zero could have counted. Its energy hasn't been tested against measurement."], "values": {"unscreened_plasma_energy_of_free_electrons_eV": 2.8, "least_unscreened_plasma_energy_over_polarisations_eV": 2.39, "polarisation_of_plasmon_and_onset": "along c", "lowest_plasmon_eV": 13.21, "interband_onset_eV": null, "reflectance_percent": {"450 nm": 45, "550 nm": 48, "633 nm": 53, "650 nm": 55}, "permittivity_at_633_nm": {"ε1": -3.1, "ε2": 14}, "interband_ε2": {"0.5 eV": 86, "0.75 eV": 66, "1 eV": 40, "1.25 eV": 29, "1.5 eV": 20, "2 eV": 14, "3 eV": 11, "5 eV": 7.5}, "plasmonic_quality_−ε1/ε2_at_633_nm": 0.22, "colour_CIELAB": {"L*": 75, "a*": 2, "b*": 4, "C*": 4}, "sunlight_absorbed_by_an_opaque_piece_percent": 41, "daylight_through_a_10_nm_film_percent": 32, "width_of_hyperbolic_range_eV": 0.0, "absorption_of_a_small_sphere_in_water_um2_per_um3": {"400 to 700 nm": 20, "700 to 1350 nm": 5.6}, "mean_interband_ε2_from_800_to_2500_nm": 46}, "structure": {"cell": {"a": 10.416, "b": 12.782, "c": 5.871}, "sites": [["La", "8j", 0.2265, 0.3658, 0], ["Pd", "4a", 0, 0, 0.25], ["Pd", "8j", 0.1023, 0.6405, 0], ["Ga", "4b", 0.5, 0, 0.25], ["Ga", "8g", 0, 0.2151, 0.25], ["Ga", "8j", 0.1567, 0.1022, 0]], "relaxed_in": "r²SCAN", "starting_structure": "a calculated one from the Alexandria database"}, "ground_state": {"method": "r²SCAN", "program": "dft", "energy_above_hull_meV_per_atom": 0, "magnetic_order": "none"}, "notes_on_the_results": {"notes": ["The free electrons' plasma energy is 2.80 eV (2.5 along a, 2.4 along b and 3.4 along c). The plasmon is given for light polarised along c, where the crystal conducts best. That polarisation's ε₁ first rises through zero at 3.58 eV, but with an ε₂ of 10 that is too damped to count as a plasmon. The lowest zero that is sharp, or has little loss, is the plasmon at 13.21 eV.", "For light polarised along c, the ε₂ of the transitions between bands is already over 1 at 0.3 eV, the lowest energy that is looked at, so no onset is given. A clear window, in which it stays under 1 just above the plasmon, is looked for only where the plasmon lies under 5 eV.", "At 633 nm, depending on the polarisation, it reflects 54% along a, 51% along b and 54% along c, a contrast of 3 points.", "The absorption of a small sphere of it in water has no strong, clear peak between 0.5 and 5 eV, but rises to 70 μm² per μm³ by 5 eV. The sphere's plasmon needs ε₁ near −3.5 and a small ε₂.", "From 2.26 eV to 4.19 eV, ε₁ is negative for one polarisation and positive for another, and that is the widest of several such stretches. But to count as hyperbolic it has to be larger in size than ε₂ in both, and no such range is 0.05 eV wide. Within that stretch it comes nearest at 2.99 eV, where ε is 1.9 + 12i along a, 2.1 + 10i along b and −2.1 + 10i along c."]}, "run_times": {"this_property": ["r²SCAN single point with independent-particle optics (20 atoms, 192 k-points, 96-point k-mesh for the optics, 334 bands, k·p interpolation between the k-points): 83 s on 16 vCPUs (AMD EPYC)."]}}